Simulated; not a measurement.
{"formula": "RhPtCuSn", "space_group": "F-43m", "property": "optical response and colour of a metal", "method": {"name": "r²SCAN", "program": "dft", "known_error": "In our tests on 21 metals, its reflectance near 633 nm missed the measured one by 4 percentage points in the median, but by 19 to 28 in copper, TiN and AuAl₂, and in an earlier test by 38 in VN."}, "notes": ["The spectrum is that of independent particles, without local fields or spin–orbit coupling. The free electrons' damping isn't calculated, but taken as 0.1 eV. The transitions between bands are smeared by 0.1 eV, and their lifetimes, which would smooth peaks and dips, are left out.", "A reflectance is a flat surface's at normal incidence, and the colour is that of its mirror reflection in daylight. They and ε are means over polarisations. The film is free-standing and has that mean ε, and the sunlight is AM1.5G. The sphere is far smaller than the wavelength, and a value for a range is a mean over photon energy.", "r²SCAN puts the filled d bands of Cu too high, so any transitions from them begin too low, in a true metal by some tenths of an eV.", "The lowest plasmon is taken as the first energy at which ε₁ rises through zero with an ε₂ under 2, or under 5 if that zero is sharp. The strongest peak of energy loss can lie far higher. Over 8 eV ε₁ often grazes zero, so the plasmon can be many eV wide, and another zero could have counted. Its energy hasn't been tested against measurement."], "structure": {"cell": {"a": 6.226}, "sites": [["Rh", "4a", 0, 0, 0], ["Pt", "4b", 0.5, 0.5, 0.5], ["Cu", "4c", 0.25, 0.25, 0.25], ["Sn", "4d", 0.75, 0.75, 0.75]], "relaxed_in": "r²SCAN", "starting_structure": "a calculated one from the Alexandria database"}, "values": {"unscreened_plasma_energy_of_free_electrons_eV": 5.77, "lowest_plasmon_eV": 18.64, "interband_onset_eV": null, "reflectance_percent": {"450 nm": 39, "550 nm": 46, "633 nm": 55, "650 nm": 57}, "permittivity_at_633_nm": {"ε1": -4.6, "ε2": 14}, "interband_ε2": {"0.5 eV": 29, "0.75 eV": 24, "1 eV": 20, "1.25 eV": 18, "1.5 eV": 17, "2 eV": 12, "3 eV": 9.3, "5 eV": 6.8}, "plasmonic_quality_−ε1/ε2_at_633_nm": 0.34, "colour_CIELAB": {"L*": 75, "a*": 2, "b*": 9, "C*": 9}, "sunlight_absorbed_by_an_opaque_piece_percent": 42, "daylight_through_a_10_nm_film_percent": 36, "absorption_of_a_small_sphere_in_water_um2_per_um3": {"400 to 700 nm": 21, "700 to 1350 nm": 6.9}, "mean_interband_ε2_from_800_to_2500_nm": 21}, "ground_state": {"method": "r²SCAN", "program": "dft", "energy_above_hull_meV_per_atom": 53, "magnetic_order": "none"}, "notes_on_the_results": {"notes": ["The mean ε₁ first rises through zero at 2.62 eV, but with an ε₂ of 9.7 that is too damped to count as a plasmon. The lowest zero that is sharp, or has little loss, is the plasmon at 18.64 eV.", "The mean ε₂ of the transitions between bands is already over 1 at 0.3 eV, the lowest energy that is looked at, so no onset is given. A clear window, in which it stays under 1 just above the plasmon, is looked for only where the plasmon lies under 5 eV.", "The absorption of a small sphere of it in water has no strong, clear peak between 0.5 and 5 eV, but rises to 45 μm² per μm³ by 5 eV. The sphere's plasmon needs ε₁ near −3.5 and a small ε₂."]}, "run_times": {"this_property": ["r²SCAN single point with independent-particle optics (4 atoms, 1,024 k-points, 66 bands, k·p interpolation between the k-points): 24 s on 4 vCPUs (AMD EPYC)."]}}